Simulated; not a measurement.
{"material": "amorphous SiO₂", "nominal_atomic_percent": {"O": 66.67, "Si": 33.33}, "how_its_cells_were_made": "The learned potential PET-MAD-S 1.6 cooled 6 melts of about 99 atoms (starting temperature 4300 to 4500 K) at 95 to 99 K/ps, with its pressure corrected to DFT's, to 45% of their starting temperature, and then to 300 K in a few ps. VASP, in r²SCAN+rVV10 without spin, then relaxed each glass's atoms and volume at 0 K. Springs kept the hot anions from pairing. So fast a quench leaves more disorder than a real glass has, and the composition may really crystallise or unmix.", "cell": "Number 3 of 6. One cell's values scatter about the glass's.", "atoms_in_the_cell": {"O": 66, "Si": 33}, "structure": {"method": "A learned potential's quench, last relaxed in r²SCAN+rVV10 by our DFT code.", "cubic_cell_side_angstrom": 11.332, "positions_angstrom": {"O": [[4.37, 2.32, 8.65], [8.87, 5.86, 7.86], [7.17, 0.42, 0.13], [1.7, 0.12, 5.44], [9.96, 5.76, 1.16], [10.67, 3.22, 1.16], [7.88, 3.79, 3.45], [7.98, 7.53, 6.03], [6.87, 10.6, 5.61], [3.86, 1.69, 3.31], [0.3, 5.14, 10.66], [6.54, 1.99, 2.18], [2.53, 9.56, 7.15], [7.95, 8.25, 8.62], [3.35, 2.15, 5.83], [8.26, 6.36, 3.59], [4.22, 8.35, 8.85], [3.76, 4.2, 4.34], [6.32, 6.38, 7.75], [1.74, 3.24, 9.06], [9.71, 8.34, 4.17], [6.23, 8.86, 10.59], [1.78, 4.75, 6.89], [8.66, 3.18, 8.19], [5.81, 2.62, 4.71], [2.52, 8.95, 4.69], [8.93, 4.8, 10.25], [3.65, 8.48, 0.06], [0.35, 1.76, 10.68], [1.73, 6.55, 8.71], [5.54, 2.39, 11.07], [2.39, 3.2, 0.37], [9.67, 0.69, 0.66], [5.88, 5.45, 3.33], [0.21, 9.35, 5.78], [2.79, 5.65, 10.97], [3.84, 4.95, 1.88], [7.48, 5.27, 1.23], [8.32, 7.27, 11.03], [2.67, 10.84, 2.74], [6.73, 1.64, 8.81], [10.87, 4.32, 8.23], [4.29, 10.9, 8.74], [5.29, 6.5, 10.22], [0.62, 0.93, 1.86], [6.1, 4.22, 9.27], [2.83, 1.12, 10.32], [3.74, 6.81, 3.84], [3.11, 6.98, 6.38], [9.04, 0.84, 9.49], [5.13, 10.63, 3.66], [0.77, 2.44, 6.64], [9.51, 10.78, 5.02], [1.2, 5.05, 1.73], [8.0, 1.32, 4.31], [4.0, 5.31, 8.18], [4.77, 0.32, 1.27], [2.32, 0.85, 7.82], [1.12, 7.64, 10.99], [1.32, 9.86, 0.86], [2.11, 9.71, 9.69], [8.69, 9.84, 10.64], [5.0, 8.62, 5.4], [7.08, 8.72, 3.84], [0.12, 10.11, 3.25], [8.44, 0.9, 6.91]], "Si": [[9.34, 4.56, 8.68], [7.04, 2.42, 3.66], [1.16, 10.77, 2.19], [1.45, 6.24, 10.27], [4.19, 2.66, 4.56], [1.74, 9.85, 5.78], [0.91, 3.67, 7.72], [6.01, 1.28, 0.83], [2.07, 8.95, 11.12], [5.41, 5.62, 8.86], [7.79, 8.56, 10.21], [10.97, 1.66, 0.79], [3.61, 7.82, 5.1], [7.4, 5.22, 2.86], [10.55, 9.66, 4.53], [8.26, 1.64, 8.32], [4.11, 0.19, 2.75], [4.29, 5.37, 3.36], [2.59, 4.7, 0.93], [8.24, 7.73, 4.43], [1.82, 2.38, 10.43], [6.0, 9.65, 4.62], [4.84, 8.06, 10.33], [11.18, 4.75, 0.88], [3.52, 0.98, 8.88], [2.01, 1.42, 6.36], [8.64, 5.78, 0.21], [8.64, 0.11, 10.89], [2.68, 5.93, 7.52], [8.19, 0.23, 5.48], [3.27, 9.63, 8.56], [7.79, 7.03, 7.55], [5.71, 2.67, 9.48]]}}, "density": {"method": "The volume that VASP's r²SCAN+rVV10 gave after the learned potential's quench.", "known_error": "It was 4% from the measured density (root mean square) in 45 oxide glasses and dense films.", "g_per_cm3": 2.26}, "thermal_conductivity": {"method": "Calculated by the harmonic theory of Allen and Feldman, in r²SCAN+rVV10 without spin, by our plane-wave PAW DFT code. That relaxed the cell's atoms again at its volume, to 0.003 eV/Å, and found its force constants by perturbation theory, at 500 eV and Γ. They were interpolated to 4×4×4 wavevectors, with the long-ranged forces of the Born charges. A mode's diffusivity sums its couplings to the others by the heat flux, and we gave that sum's delta function a Gaussian's standard deviation of 1.5 meV, which is four spacings of the lower half of the modes. The modes have Bose–Einstein statistics, and the structure is frozen at every temperature. Anharmonicity, the long free paths of sound waves, any electrons' heat and a film's interfaces are left out.", "known_error": "It usually reads low, and it failed its check on films. For about 55 bulk oxide glasses at room temperature, it gave a median 0.8 of the measured value, and 0.65 to 1.1 for eight in ten. About a quarter of those were measured as diffusivities, which we multiplied by our own heat capacities. For 19 oxide and nitride films the median was 0.8 too, but that range was 0.5 to 1.6, and it predicted the changes between one laboratory's films no better than assuming none. In–Zn and In–Ga–Zn oxides read 0.45 to 0.75, and no oxide of Hf or Zr could be checked. Other temperatures are nearly unchecked, and the cold values can be much lower still, as Si₃N₄'s was at 100 K.", "at_300_k_w_per_m_k": 0.996, "along_x_y_and_z_at_300_k_w_per_m_k": [0.952, 1.11, 0.926], "by_temperature_w_per_m_k": {"100 K": 0.484, "150 K": 0.683, "200 K": 0.821, "250 K": 0.921, "300 K": 0.996, "400 K": 1.1, "500 K": 1.16, "600 K": 1.2}}, "dielectric_response": {"method": "Perturbation theory in r²SCAN+rVV10 by our DFT code, on a shifted 2×2×2 mesh, with the ions' part from the harmonic modes at Γ. One soft mode can dominate that part in a cell.", "known_error": "These weren't themselves checked against measurements. In 356 oxide cells both constants were a median 2% above those of a method in VASP, whose static constant erred by about 25% against measured oxides. That one was 1.6 to 1.8 times too high for five of nine films with much La or Zr, and only 0.4 to 0.6 of the four highest measured constants, those of Nb₂O₅, SrTa₂O₆, LaLuO₃ and a bismuth borate.", "electronic_dielectric_constant": 2.16, "static_dielectric_constant": 3.85, "mean_born_charges_e": {"O": -1.62, "Si": 3.23}}, "run_times": ["r²SCAN+rVV10 relaxation, perturbation theory with a field and Allen–Feldman sums in our DFT code (99 atoms): 427 s on 16 vCPUs (AMD EPYC)."]}